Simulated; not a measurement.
{"formula": "CoSnTeO6", "space_group": "P-31c", "property": "electronic permittivity and Born charges", "method": {"name": "HSE06 perturbation theory, with the ions held, on the structure from r²SCAN+U (U = 2.3 eV on Co), in its magnetic order", "program": "dft", "known_error": "In our tests of HSE06 on 15 magnetic insulators, beside four in which it gave no value or didn't finish, the electronic permittivity was typically 6% from the measured one, and no crystal's mean error was much over 10%, except in two compounds of Eu, whose values were 20 and 51% too high."}, "notes": ["The indices and the reflectance, at normal incidence, hold well below the gap and above the vibrations, and the polarisability is by Clausius and Mossotti's relation. A single permittivity is a mean over directions, and the single index and the reflectance follow from the mean electronic permittivity. The principal indices are listed lowest first, and the birefringence is their spread.", "Tensors have x along a and y in the plane of a and b, and a Born tensor is that of the atom at its site's listed position, with a row for each direction of the field.", "The structure's stability wasn't tested in HSE06.", "The values leave out spin–orbit coupling.", "The remaining notes are on the crystal's structure and ground state.", "In our tests on oxides, the gap in r²SCAN with a U missed measured ones by 0.5 eV on average, and was about as often too wide as too narrow.", "r²SCAN+U can choose the wrong magnetic order, or give one to a crystal that really has none."], "values": {"electronic_permittivity": 3.86, "refractive_index": 1.96, "principal_refractive_indices": [1.864, 2.014, 2.014], "birefringence": 0.15, "reflectance_below_the_gap": 0.106, "electronic_polarisability_Å3_per_formula_unit": 12.2, "electronic_permittivity_tensor": [[4.05, 0, 0], [0, 4.05, 0], [0, 0, 3.47]], "born_charges_e": [{"site": "Co", "mean": 2.58, "tensor": [[2.48, -0.12, 0], [0.12, 2.48, 0], [0, 0, 2.78]]}, {"site": "Sn", "mean": 4.0, "tensor": [[4.54, 0, 0], [0, 4.54, 0], [0, 0, 2.93]]}, {"site": "Te", "mean": 4.98, "tensor": [[5.47, 0, 0], [0, 5.47, 0], [0, 0, 3.98]]}, {"site": "O", "mean": -1.93, "tensor": [[-2.12, -0.28, 0.14], [-0.27, -2.05, -0.45], [0.19, -0.55, -1.62]]}]}, "structure": {"cell": {"a": 5.216, "c": 8.913}, "sites": [["Co", "2b", 0, 0, 0], ["Sn", "2c", "1/3", "2/3", 0.25], ["Te", "2d", "2/3", "1/3", 0.25], ["O", "12i", 0.0189, 0.3603, 0.631]], "relaxed_in": "r²SCAN+U (U = 2.3 eV on Co)", "starting_structure": "a calculated one from the Alexandria database"}, "ground_state": {"method": "r²SCAN+U", "program": "dft", "energy_above_hull_meV_per_atom": 63, "magnetic_order": "antiferromagnetic"}, "run_times": {"this_property": ["HSE06 single point (18 atoms, 32 k-points, spin-polarised): 2.3 min on 16 vCPUs (AMD EPYC).", "HSE06 DFPT permittivity and Born charges with their ground state (18 atoms, 32 k-points, further k-points of its own for the field's response, spin-polarised): 3.7 min on 32 vCPUs (AMD EPYC).", "Together these used 2.6 vCPU-hours."]}}